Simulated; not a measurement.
{"material": "amorphous SiO₂/largely crystalline HfO₂ with an oxide layer of 75% B and 25% Sn", "family": "dipole layers between amorphous silica and largely crystalline hafnia", "design": {"dopant": "Sn", "codopant": "B", "share": 75}, "added_cations_1e14_per_cm2": {"B": 5.44, "Sn": 1.81}, "method": "Learned potentials made this structure. NEP89 quenched the two films, and PET-MAD relaxed them, and then, with every mass set to 25 u, melted the middle of the stack at 5000 K, held it at 3200 K for 4.5 ps, cooled it to 1400 K in 9 ps and then to 100 K, and relaxed it. r²SCAN at 500 eV (PAW, Γ point, dipole correction) then relaxed it for up to 12 steps, towards 0.12 eV/Å. Atoms tagged 0 stayed where the potentials put them, and those tagged 2 moved as one body. The undoped stacks' and crystalline oxides' values were calculated beforehand in the DFT code, with the same PAW files. A threshold shift is the vacuum step of a blank, which is the same stack with a layer of HfO₂, less this stack's.", "check_against_measurements": "This method missed its check: for six elements, differences between mean shifts were 0.32 V off, where 0.25 was allowed and predicting no change gives 0.44. That supports a large change's direction, and not its size. The other quantities are unchecked. No measured shift was compared for B. No measured shift was compared for Sn.", "limits": "There is no silicon channel, gate metal or fixed charge, and the layer was put at the interface by hand. The potentials have no explicit long-range electrostatics. PET-MAD's energies favour large dipoles more than r²SCAN's do, so it probably exaggerates differences between layers. The slab's free faces can set its gap. The melt's height is fixed by an assumed volume for each oxide, which the added thickness mostly repeats.", "note": "This is one small glass. Its step scatters from glass to glass by 0.6 to 1.2 V, depending on the layer, so only the mean of many is a prediction. A state's shares are as the DFT code divides it among the atoms, and another division would give other shares.", "zero_of_the_shifts": "The blank only adds HfO₂ to HfO₂, which should shift nothing, yet its vacuum step lies 0.26 ± 0.05 V from that of the stack with no layer, for an unknown cause. So the zero of these shifts is unsure by about that much, and those from the blank were mostly more negative than the measured ones. This layer's mean shift is negative from the blank and positive from the stack with no layer, so the calculation doesn't show which way it moves a threshold.", "threshold_shift_of_all_cells_V": {"mean": -0.013, "standard_error": 0.08, "cells": 111, "mean_from_the_stack_with_no_layer": 0.24}, "r2SCAN": {"vacuum_step_hafnia_less_silica_eV": -2.102, "slab_gap_eV": 3.763, "highest_filled_state_shares": {"Si": 0.01, "O": 0.95, "Hf": 0.01, "B": 0.03, "Sn": 0.0}, "lowest_empty_state_shares": {"Si": 0.02, "O": 0.55, "Hf": 0.11, "B": 0.01, "Sn": 0.31}, "threshold_shift_V": 0.486, "largest_force_left_eV_per_angstrom": 0.097, "dopants": {"B": {"effective_coordination_number": 2.98, "oxygen_bond_angstrom": 1.368, "share_of_its_oxygens_on_Si": 0.35, "share_of_its_oxygens_on_Hf": 0.59}, "Sn": {"effective_coordination_number": 4.86, "oxygen_bond_angstrom": 2.013, "share_of_its_oxygens_on_Si": 0.22, "share_of_its_oxygens_on_Hf": 0.67}}, "Si_O_Si_bridges": 43, "oxygens_on_one_Si": 10, "O_O_bonds": 0}, "structure_from_the_learned_potentials": {"cell_angstrom": [10.5, 10.5, 29.0], "elements": "Si O Si O O O O O O Si O O O O Si Si O Si O Si O O O O Si O Si Si O O Si O O Si Si Si O O O Si O Si O O O Si Si Si Si O O O O O O O O O O O Si Si O O Si O O Si O O O O Hf O O O O O O O O O O O Hf Hf Hf O Hf O O O O O Hf Hf O O Hf O Hf O O O Hf O O O O Hf Hf O O Hf O O O O Hf Hf O O Hf Hf O O Hf O O Hf O O O Hf Hf O O O Hf O Hf O Hf O O B O O B Sn O B B O B O O O O O O O O B Sn", "tags": "111010101100101011100001100001100000100110101101111001101110001000011100111121222112111212221112212122221211222122212111211211122111122112212222111111111111111111111", "positions_angstrom": [[4.879, 1.803, 13.451], [10.456, 0.964, 10.527], [2.195, 8.586, 11.87], [9.895, 1.526, 6.354], [9.687, 4.721, 14.398], [2.95, 8.216, 5.632], [2.995, 8.571, 13.287], [3.954, 6.67, 9.057], [0.97, 1.557, 12.93], [0.084, 0.492, 12.101], [7.539, 0.433, 5.586], [5.524, 9.154, 5.557], [1.501, 7.122, 11.779], [8.316, 4.594, 7.998], [6.775, 9.041, 10.968], [4.426, 3.384, 8.88], [5.571, 4.532, 12.214], [7.217, 4.52, 9.178], [1.86, 2.647, 10.74], [0.412, 2.685, 6.897], [1.203, 8.597, 7.543], [1.874, 0.763, 8.522], [1.94, 2.366, 6.481], [7.329, 5.927, 9.97], [8.11, 6.368, 11.321], [10.326, 4.081, 6.332], [7.068, 9.426, 6.027], [8.041, 10.284, 8.627], [0.317, 2.795, 8.526], [5.674, 8.366, 10.004], [1.972, 2.7, 12.397], [9.375, 7.399, 7.578], [2.1, 6.208, 7.126], [9.219, 7.242, 5.96], [4.06, 9.236, 6.287], [2.875, 1.327, 7.332], [1.314, 6.305, 14.689], [3.12, 4.274, 8.552], [8.546, 5.795, 5.635], [0.819, 4.778, 14.463], [5.987, 9.782, 12.133], [1.636, 7.568, 6.354], [7.866, 7.96, 11.457], [5.764, 4.244, 8.527], [7.285, 3.406, 10.391], [5.953, 3.224, 11.322], [8.265, 1.59, 6.463], [4.217, 8.252, 9.351], [0.494, 6.685, 10.606], [4.642, 2.954, 10.404], [7.591, 10.173, 10.144], [0.289, 7.352, 5.427], [3.415, 0.221, 6.288], [9.68, 5.968, 11.195], [3.13, 8.794, 10.502], [9.588, 9.929, 8.291], [7.556, 5.701, 12.679], [6.052, 1.974, 12.322], [9.178, 0.38, 12.932], [7.849, 1.303, 8.041], [10.303, 8.498, 8.341], [2.657, 5.803, 8.601], [1.362, 5.813, 9.574], [7.112, 9.356, 7.659], [8.732, 4.411, 6.454], [4.313, 8.902, 7.838], [8.168, 8.371, 5.426], [1.024, 1.78, 9.596], [3.456, 2.283, 12.866], [10.495, 8.038, 9.858], [4.19, 2.051, 7.977], [7.878, 3.098, 5.961], [7.805, 4.633, 17.535], [2.43, 0.926, 17.732], [0.905, 5.803, 19.895], [8.06, 0.465, 19.884], [0.854, 4.153, 23.573], [6.003, 5.978, 17.793], [4.355, 4.153, 23.573], [0.855, 9.402, 23.574], [9.607, 1.744, 21.564], [8.041, 3.545, 15.735], [9.764, 0.19, 17.914], [7.855, 9.401, 23.573], [6.492, 1.963, 16.081], [4.572, 10.225, 18.152], [7.927, 9.698, 18.266], [4.356, 9.401, 23.573], [2.631, 2.065, 19.574], [6.106, 9.719, 21.754], [6.104, 1.746, 21.564], [9.606, 9.718, 21.753], [7.851, 5.668, 19.708], [6.036, 3.487, 17.456], [2.492, 7.103, 19.447], [2.605, 8.251, 23.144], [4.352, 6.961, 23.511], [4.881, 0.247, 13.948], [9.606, 3.002, 23.146], [8.982, 2.605, 13.723], [4.356, 5.586, 22.043], [7.858, 4.152, 23.574], [7.858, 6.96, 23.514], [4.357, 1.712, 23.521], [9.615, 1.676, 19.401], [2.605, 4.471, 21.755], [4.012, 3.498, 19.759], [6.515, 0.46, 17.512], [9.606, 4.466, 21.751], [6.106, 3.001, 23.147], [9.606, 8.251, 23.145], [2.662, 5.698, 17.926], [0.856, 6.96, 23.518], [4.357, 0.339, 22.048], [2.6, 6.997, 21.56], [5.912, 8.608, 14.162], [0.856, 1.711, 23.519], [5.312, 2.699, 14.708], [5.941, 7.228, 15.498], [1.031, 4.488, 17.745], [2.607, 1.749, 21.566], [9.788, 5.41, 17.869], [9.63, 6.894, 19.347], [2.606, 3.003, 23.148], [0.986, 0.55, 19.874], [8.038, 8.209, 19.675], [4.455, 4.574, 18.228], [6.107, 4.469, 21.756], [6.106, 6.994, 21.562], [6.298, 7.074, 19.51], [7.328, 8.538, 16.498], [9.291, 7.959, 17.517], [0.87, 3.008, 19.064], [7.857, 0.336, 22.046], [0.855, 5.588, 22.044], [1.32, 9.114, 16.15], [4.381, 6.177, 19.831], [7.856, 1.71, 23.516], [0.857, 0.339, 22.047], [4.172, 0.632, 19.81], [7.858, 5.586, 22.044], [9.609, 6.994, 21.562], [6.106, 8.252, 23.144], [2.607, 9.723, 21.756], [1.532, 4.088, 13.147], [8.294, 7.567, 16.669], [3.024, 8.852, 18.485], [0.708, 8.222, 19.27], [5.593, 9.69, 13.43], [1.104, 9.761, 18.03], [7.953, 6.343, 16.187], [8.588, 1.278, 13.838], [8.891, 3.632, 14.62], [7.714, 0.936, 14.815], [6.294, 5.313, 13.073], [8.625, 3.028, 18.42], [1.098, 3.976, 15.864], [5.802, 5.716, 14.262], [5.806, 8.81, 18.715], [0.967, 9.636, 12.018], [3.124, 3.114, 17.361], [4.389, 1.178, 16.58], [4.059, 7.512, 16.019], [3.294, 1.804, 17.03], [2.395, 7.897, 15.054]]}, "structure_after_r2SCAN": {"cell_angstrom": [10.5, 10.5, 29.0], "elements": "Si O Si O O O O O O Si O O O O Si Si O Si O Si O O O O Si O Si Si O O Si O O Si Si Si O O O Si O Si O O O Si Si Si Si O O O O O O O O O O O Si Si O O Si O O Si O O O O Hf O O O O O O O O O O O Hf Hf Hf O Hf O O O O O Hf Hf O O Hf O Hf O O O Hf O O O O Hf Hf O O Hf O O O O Hf Hf O O Hf Hf O O Hf O O Hf O O O Hf Hf O O O Hf O Hf O Hf O O B O O B Sn O B B O B O O O O O O O O B Sn", "tags": "111010101100101011100001100001100000100110101101111001101110001000011100111121222112111212221112212122221211222122212111211211122111122112212222111111111111111111111", "positions_angstrom": [[5.091, 1.577, 13.373], [10.544, 0.927, 10.504], [2.396, 8.528, 11.829], [9.895, 1.526, 6.354], [10.059, 4.482, 14.197], [2.95, 8.216, 5.632], [3.276, 8.417, 13.194], [3.954, 6.67, 9.057], [1.105, 1.537, 12.884], [0.286, 0.427, 12.037], [7.539, 0.433, 5.586], [5.524, 9.154, 5.557], [1.599, 7.118, 11.749], [8.316, 4.594, 7.998], [6.847, 8.922, 10.9], [4.426, 3.384, 8.88], [5.777, 4.3, 12.274], [7.231, 4.458, 9.168], [2.01, 2.559, 10.677], [0.412, 2.685, 6.897], [1.203, 8.597, 7.543], [1.874, 0.763, 8.522], [1.94, 2.366, 6.481], [7.367, 5.812, 10.038], [8.2, 6.288, 11.335], [10.326, 4.081, 6.332], [7.068, 9.426, 6.027], [8.041, 10.284, 8.627], [0.317, 2.795, 8.526], [5.806, 8.242, 9.885], [2.211, 2.565, 12.315], [9.375, 7.399, 7.578], [2.1, 6.208, 7.126], [9.219, 7.242, 5.96], [4.06, 9.236, 6.287], [2.875, 1.327, 7.332], [1.667, 6.099, 14.683], [3.12, 4.274, 8.552], [8.546, 5.795, 5.635], [1.176, 4.588, 14.353], [5.972, 9.555, 12.063], [1.636, 7.568, 6.354], [7.952, 7.88, 11.43], [5.764, 4.244, 8.527], [7.348, 3.269, 10.298], [6.057, 3.057, 11.265], [8.265, 1.59, 6.463], [4.312, 8.221, 9.312], [0.546, 6.699, 10.605], [4.689, 2.939, 10.4], [7.622, 10.129, 10.15], [0.289, 7.352, 5.427], [3.415, 0.221, 6.288], [9.773, 5.933, 11.211], [3.287, 8.79, 10.474], [9.588, 9.929, 8.291], [7.693, 5.614, 12.709], [6.176, 1.729, 12.16], [9.394, 0.191, 12.832], [7.849, 1.303, 8.041], [10.303, 8.498, 8.341], [2.657, 5.803, 8.601], [1.37, 5.805, 9.567], [7.112, 9.356, 7.659], [8.732, 4.411, 6.454], [4.313, 8.902, 7.838], [8.168, 8.371, 5.426], [1.063, 1.777, 9.567], [3.639, 1.999, 12.818], [10.52, 8.044, 9.863], [4.19, 2.051, 7.977], [7.878, 3.098, 5.961], [8.288, 4.42, 17.325], [2.843, 0.724, 17.507], [1.397, 5.552, 19.661], [8.553, 0.231, 19.659], [1.36, 3.887, 23.334], [6.43, 5.815, 17.525], [4.861, 3.887, 23.334], [1.36, 9.136, 23.334], [10.112, 1.478, 21.324], [8.404, 3.353, 15.537], [10.238, -0.03, 17.698], [8.361, 9.135, 23.333], [6.832, 1.78, 15.927], [5.039, 9.961, 17.913], [8.401, 9.477, 18.036], [4.862, 9.136, 23.334], [3.137, 1.828, 19.355], [6.612, 9.453, 21.514], [6.609, 1.48, 21.324], [10.112, 9.452, 21.513], [8.314, 5.428, 19.46], [6.51, 3.284, 17.342], [2.979, 6.855, 19.218], [3.11, 7.985, 22.905], [4.858, 6.695, 23.272], [5.124, 0.052, 13.966], [10.112, 2.736, 22.906], [9.092, 2.469, 13.43], [4.862, 5.32, 21.804], [8.363, 3.886, 23.334], [8.364, 6.694, 23.274], [4.862, 1.446, 23.281], [10.104, 1.448, 19.167], [3.111, 4.205, 21.516], [4.495, 3.268, 19.53], [6.969, 0.235, 17.326], [10.112, 4.2, 21.512], [6.612, 2.735, 22.907], [10.112, 7.985, 22.905], [3.116, 5.474, 17.693], [1.361, 6.694, 23.278], [4.863, 0.074, 21.808], [3.105, 6.731, 21.32], [6.17, 8.404, 14.106], [1.362, 1.445, 23.28], [5.616, 2.514, 14.571], [6.326, 7.029, 15.453], [1.492, 4.246, 17.583], [3.113, 1.483, 21.326], [10.263, 5.187, 17.665], [10.115, 6.664, 19.108], [3.111, 2.737, 22.909], [1.475, 0.282, 19.652], [8.515, 7.97, 19.442], [4.911, 4.356, 18.004], [6.612, 4.203, 21.516], [6.612, 6.729, 21.322], [6.779, 6.841, 19.277], [7.84, 8.341, 16.252], [9.786, 7.739, 17.301], [1.361, 2.769, 18.915], [8.362, 0.07, 21.807], [1.361, 5.322, 21.804], [1.756, 8.946, 16.0], [4.869, 5.915, 19.603], [8.361, 1.444, 23.276], [1.363, 0.073, 21.807], [4.662, 0.38, 19.567], [8.364, 5.32, 21.805], [10.114, 6.728, 21.322], [6.611, 7.986, 22.904], [3.112, 9.457, 21.517], [1.938, 4.002, 13.032], [8.792, 7.357, 16.438], [3.48, 8.636, 18.339], [1.188, 7.97, 19.062], [5.756, 9.47, 13.396], [1.573, 9.55, 17.867], [8.433, 6.122, 16.0], [8.794, 1.124, 13.654], [9.188, 3.447, 14.381], [7.993, 0.758, 14.673], [6.481, 5.103, 13.116], [9.147, 2.805, 18.175], [1.449, 3.719, 15.71], [6.013, 5.451, 14.338], [6.285, 8.566, 18.476], [1.247, 9.64, 11.99], [3.556, 2.912, 17.144], [4.84, 0.98, 16.441], [4.444, 7.402, 15.967], [3.714, 1.595, 16.83], [2.787, 7.678, 14.949]]}, "run_times": ["melt and quench of 2 cells with the learned potential PET-MAD, 64 runs (165 atoms): 3,891 to 7,274 s each on 4 vCPUs (AMD EPYC).", "r²SCAN relaxation, 127 runs (165 atoms): 132 to 909 s each on 16 vCPUs (AMD EPYC, Intel Xeon).", "HSE06 single point, 4 runs (165 atoms): 714 to 772 s each on 16 vCPUs (Intel Xeon)."]}